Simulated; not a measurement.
{"formula": "BaPd(SO4)2", "space_group": "C2/m", "property": "point defect", "of": {"defect": "Pd vacancy"}, "method": {"name": "r²SCAN supercell at one k-point, searched from several starting structures in PBEsol, corrected for its size, and set against HSE06's band edges", "program": "VASP 6.6.1, with our DFT code for the band edges and the permittivity, and pydefect 0.10.1 for the correction", "known_error": "This sort of defect wasn't checked systematically, but donors' levels deeper than 0.1 eV were 0.4 eV from measured ones on average, and anion vacancies' 0.6 eV, and localised holes were up to 0.8 eV too deep; formation energies were 0.5 eV off for Schottky and Frenkel pairs, nearly all in halides, and a like calculation of neutral oxygen vacancies was 0.8 eV off."}, "notes": ["Charges from +2 to −2 were calculated, in a supercell of 48 atoms whose images lie 9.6 Å apart. There, at one mean-value k-point, away from Γ, VASP relaxed 21 defect structures with PBEsol, and then, with r²SCAN, the best at each charge that the defect held. A relaxation stops, often at its first step in the second functional, once it is predicted to gain under 4 meV more in the first or 8 meV in the second, and that gain is counted. One that runs out of steps may have up to 50 meV left. The size correction (after Kumagai and Oba) uses a static permittivity of 4.9 to 8.3 by axis.", "The remaining notes are on the crystal's structure and ground state.", "In our tests on compounds of Rh, Ir, Pd, Pt or Au with oxygen or a halogen, the gap in r²SCAN was typically 30 to 50% narrower than HSE06's, which may itself be too wide."], "caution": "Some of these results are doubtful; see the notes after them.", "values": {"host_band_gap_eV": 3.33, "stable_charges": [0, -1, -2], "further_charges_may_be_stable": true, "transition_levels": [{"charges": "0/-1", "above_valence_band_eV": null, "below_conduction_band_eV": null}, {"charges": "-1/-2", "above_valence_band_eV": 2.71, "below_conduction_band_eV": 0.62, "kind": "hole localised at the defect"}], "formation_energy_with_fermi_level_at_valence_band_top_eV": {"0": null, "-1": 2.97, "-2": 5.67}, "formation_energy_with_fermi_level_in_mid_gap_eV": 1.31, "growth_for_these_energies": {"favours_the_defect": "most", "chemical_potentials_from_elements_at_0_K_eV": {"Pd": -0.56}, "in_equilibrium_with": ["the phases into which the crystal would decompose, in its place", "O₂ gas at 1000 K and 1 bar", "solid BaSO₄ from the Materials Project", "solid PdSO₄ from OQMD", "solid BaS₄O₁₃ from the Materials Project"]}, "opposite_growth": {"chemical_potentials_from_elements_at_0_K_eV": {"Pd": 0.0}, "in_equilibrium_with": ["the phases into which the crystal would decompose, in its place", "elemental Pd"], "adds_to_formation_energy_eV": 0.56}, "unpaired_electrons": {"-1": 1, "-2": 0}, "capture_of_a_carrier": {"charge_before": -1, "captures": "electron", "zero_phonon_line_eV": 0.62, "relaxation_energy_eV": 0.61, "mean_phonon_energy_meV": 98, "huang_rhys_factor": null, "classical_barrier_to_nonradiative_capture_eV": 0.0, "emission_peak_if_radiative_eV": null, "emission_width_at_300_K_eV": null}}, "structure": {"cell": {"a": 10.408, "b": 5.069, "c": 8.14, "beta": 118.7}, "sites": [["Ba", "2a", 0, 0, 0], ["Pd", "2c", 0, 0, 0.5], ["S", "4i", 0.406, 0, 0.232], ["O", "4i", 0.285, 0, 0.2724], ["O", "4i", 0.3637, 0, 0.0317], ["O", "8j", 0.0027, 0.2606, 0.314]], "relaxed_in": "r²SCAN", "starting_structure": "a calculated one from the Alexandria database"}, "ground_state": {"method": "r²SCAN", "program": "our DFT code", "energy_above_hull_meV_per_atom": 25, "magnetic_order": "none"}, "notes_on_the_results": {"notes": ["Aligned by the mean electrostatic potential, HSE06's valence-band top lies 1.08 eV below r²SCAN's, and its conduction-band bottom 0.68 eV above r²SCAN's, whose gap is 1.57 eV with the supercell's settings. Unless it is said below, a deep level stays put while those edges move, so its depth changes by that edge's shift.", "The level (0/−1) isn't given: a further hole may well be held like the one before it, but this method can't show how deeply. At the level (−1/−2) the hole is localised on a single Pd (one with 4 O neighbours). Its energy is taken from the orbital that it empties, in the distorted cell with that orbital filled, since r²SCAN would spread it out, and moves with the valence-band top from r²SCAN to HSE06. It isn't known whether the defect can turn positive.", "At a charge of −2, its 4 nearest O (at first 2.02 Å away) move about 0.2 Å outwards. At a charge of −1 the defect has the localised hole. 70% of its orbital is on one Pd. The Pd's 4 bonds to O, of 2.02 Å, shorten by 0.05 Å. Farther out, eight O at 3.27 to 4.06 Å move most, by 0.09 to 0.12 Å.", "At a charge of 0 it or the atoms near it can rearrange, but the best such structure that was found misses being stable by 0.52 eV where it comes nearest: its 4 nearest O (at first 2.02 Å away) move by up to 0.3 Å inwards, and two O have formed a bond of 1.47 Å.", "These energies put the crystal 25 meV per atom above its competing phases of other formulas, which is within the functional's error, so it is taken as level with them, which narrows the chemical potentials' range or fixes them.", "At a charge of −1 the defect can capture an electron from the conduction-band bottom, which frees 0.62 eV. The atoms then move, by 2.3 amu^½ Å in mass-weighted distance, and give 0.61 eV to phonons, so the emission peaks at 0.01 eV. Of that relaxation, 0.30 eV is the correction for the cell's size, mostly for the ions' polarisation beyond it. The motion and its forces are only those within the cell. By the forces that set off that motion, the phonons' mean energy is 98 meV, and so the Huang–Rhys factor is 6.3. That makes the band 0.58 eV wide at half its height in the cold, and 0.59 eV at 300 K. The two states' parabolas cross 0.00 eV up, which is the classical barrier to capture without light. Any error in HSE06's gap passes into these energies. Stiff modes rule the phonons' mean energy, and far softer ones the atoms' motion, so that Huang–Rhys factor can't be trusted. By these energies so much of what the capture frees goes to phonons that it would hardly give light, so its peak and width are only for information. The electron is taken from its band's edge, though by this method it first traps itself in this crystal, by 0.86 eV, which would lower the zero-phonon line by as much. In our tests in GaN, this method's emission peaks were 0.15 to 0.9 eV too low.", "At a charge of +2 at least one starting structure didn't settle, or rearranged the whole cell, and is left out. At a charge of 0 or above, the vacancy's holes can bond the anions around it in many ways. So further starting structures brought those anions together, or moved one towards the empty site. The most promising new structures, if any, were also relaxed in r²SCAN, and count where it finds them clearly lower. A still lower one isn't ruled out.", "These further numbers aren't settled. By r²SCAN's own states, at +2, 0, −1 and −2, without the trapped one, (0/−1) lies 1.21 eV above the valence-band top. A carrier in a wide orbital is counted from its band edge there, and moves with it from r²SCAN to HSE06. The energy of so spread a hole depends on the cell. At its one k-point, the perfect crystal's highest filled level lies 0.10 eV below the valence-band top.", "By this method a hole also traps itself in the perfect crystal, by 0.43 eV, so no more than the rest of its depth binds it to the defect.", "These numbers aren't settled, and are only for information. With the Fermi level at the valence-band top, the formation energy came out at 2.72 eV or less at a charge of 0. A bound isn't a run's energy, but that of the next charge with a weakly bound carrier added.", "With the Fermi level at the valence-band top, the formation energy is 4.43 eV at a charge of +2. By these runs that charge is never stable, and in a larger cell the defect may not keep it.", "O₂ is taken as no richer than at 1000 K and 1 bar, and all else is at 0 K. With the Fermi level less than 0.49 eV below the conduction-band bottom its energy is below zero, so it would form until it had pushed the Fermi level back.", "The size correction reaches 2.4 eV, so the energy at a charge of −2 is less sure. By this method, the last electron at a charge of −2 is bound hardly more deeply, if at all, than one that traps itself in the perfect crystal, which gains 0.86 eV with its self-interaction avoided. So it may belong or pass to the host, and that charge may not be stable. In such a compound of Pd, HSE06's gap may be too wide as well as too narrow, and the levels' depths err with it. The edges' error also passes into the formation energies of charged states, and of those with a shallow or localised carrier."]}, "run_times": {"this_property": ["Our DFT code, r²SCAN single point (12 atoms, 60 k-points): 12 s on 4 vCPUs (Intel Xeon).", "Our DFT code, HSE06 single point with band energies (12 atoms, 60 k-points, bands at 2 k-points): 52 s on 16 vCPUs (Intel Xeon).", "Our DFT code, r²SCAN single point with band energies (12 atoms, 100 k-points, bands at 4 k-points): 12 s on 4 vCPUs (Intel Xeon).", "Our DFT code, r²SCAN DFPT Γ-point phonons, permittivity and Born charges with their ground state (12 atoms, 100 k-points, further k-points of its own for the field's response): 56 s on 16 vCPUs (Intel Xeon).", "pydefect, finite-size charge corrections, 24 runs: 2 to 3 s each on 4 vCPUs (AMD EPYC), summing to 61 s.", "Its runs, timed or not, include those on the perfect crystal, and any on an element, but not those behind its hull of competing phases."]}}